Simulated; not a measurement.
{"formula": "ZrTiSi", "space_group": "P4/nmm", "property": "electric field gradients and quadrupole couplings", "method": {"name": "r²SCAN", "program": "dft", "known_error": "In our tests on 74 crystals, none a known magnet or with a U, 83 quadrupole couplings lay typically 10% from the measured ones, but small ones can be far off, and in four salts with nearly degenerate d orbitals Fe's Mössbauer splittings were mostly 1.6 to 3 times too large."}, "notes": ["The gradients are for atoms at rest. Vzz is the tensor's principal value of largest size. A coupling is the size of eQVzz/h, for the isotope's tabulated quadrupole moment Q (Stone, IAEA, INDC(NDS)-0833, 2021).", "The remaining notes are on the crystal's structure and ground state.", "r²SCAN can give a metal moments that are too large, or that the real one lacks, and can choose the wrong order."], "caution": "Some of these results are doubtful; see the notes after them.", "values": {"sites": {"Zr": {"Vzz_1e21_V_per_m2": -4.59, "asymmetry": 0.21, "isotope": "91Zr", "quadrupole_coupling_size_MHz": 19.5, "highest_NQR_line_MHz": 5.8}, "Ti": {"Vzz_1e21_V_per_m2": -1.87, "asymmetry": 0.19, "Vzz_axis": "at 90° to its shortest bond (to Ti)", "isotope": "49Ti", "quadrupole_coupling_size_MHz": 11.2, "highest_NQR_line_MHz": 2.38}, "Si": {"Vzz_1e21_V_per_m2": -0.6, "asymmetry": 0.49}}}, "structure": {"origin_choice": 2, "cell": {"a": 3.8, "c": 7.361}, "sites": [["Zr", "2c", 0.25, 0.25, 0.3588], ["Ti", "2a", 0.75, 0.25, 0], ["Si", "2c", 0.25, 0.25, 0.7422]], "relaxed_in": "r²SCAN", "starting_structure": "a calculated one from the Open Quantum Materials Database"}, "ground_state": {"method": "r²SCAN", "program": "dft", "energy_above_hull_meV_per_atom": 9, "magnetic_order": "antiferromagnetic", "kind_of_order_is_decided_in_this_method": false}, "notes_on_the_results": {"notes": ["At Zr and Si, a coarser mesh of k-points may change the gradient by up to a quarter, or by 0.04 × 10²¹ V/m² where it is small.", "The gradients are those of the magnetic state, whose order, uneven filling of the orbitals or slight distortion can give a site a gradient or an asymmetry that the structure's symmetry forbids. Where it makes a site's atoms differ, the largest is given. Vzz runs from −0.60 to −0.56 at Si. An NQR line leaves out the hyperfine field of that order, which would split it.", "The remaining notes are on the crystal's structure and ground state.", "The crystal lies 9 meV per atom above another structure of this formula, one from OQMD in space group P-62m.", "The magnetic order is undecided, since the lowest states are too close to rank with confidence.", "In its magnetic order, a distortion strains the crystal by up to 0.4% and shifts atoms by up to 0.01 Å, which is averaged out in the structure that is given."]}, "run_times": {"this_property": ["r²SCAN single point with electric field gradients, 2 runs (24 atoms, spin-polarised): 47 s (210 k-points) and 84 s (480 k-points) on 16 vCPUs (AMD EPYC)."]}}